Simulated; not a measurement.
{"formula": "CaSnP", "space_group": "P4/nmm", "property": "Bader charges", "method": {"name": "r²SCAN+rVV10, with Bader's analysis of the density", "program": "our DFT code", "known_error": "In our tests on over 100 crystals, our DFT code's and VASP's mean charges of an element differed by 0.01 e in the median, and by about 0.3 e at most, in perchlorates, where our DFT code's match a calculation with all the electrons."}, "notes": ["A Bader charge is not an oxidation state: in a salt it's usually smaller, and in an alloy it also counts how the atoms share the space.", "Our own script averages the atoms' charges, and gives any maximum of the density on a bond between two like atoms of a non-metal or metalloid to those atoms.", "Electrons between the atoms, as in an electride, count as an atom's unless the density has a maximum there.", "The values leave out spin–orbit coupling."], "values": {"mean_charges_e": {"Ca": 1.46, "Sn": 0.1, "P": -1.56}, "mean_basin_volumes_Å3": {"Ca": 14.2, "Sn": 27.9, "P": 33.9}}, "structure": {"origin_choice": 2, "cell": {"a": 4.162, "c": 8.775}, "sites": [["Ca", "2c", 0.25, 0.25, 0.1587], ["Sn", "2c", 0.25, 0.25, 0.5504], ["P", "2c", 0.25, 0.25, 0.8306]], "relaxed_in": "r²SCAN+rVV10", "starting_structure": "a calculated one, made by putting other elements into a structure from the Materials Project or the Crystallography Open Database and relaxing it with the learned potential PET-OMat"}, "ground_state": {"method": "r²SCAN+rVV10", "program": "our DFT code", "energy_above_hull_meV_per_atom": 0, "magnetic_order": "none"}, "run_times": {"this_property": ["Our DFT code, r²SCAN+rVV10 single point with Bader charges (6 atoms, 576 k-points): 9 s on 4 vCPUs (AMD EPYC)."]}}